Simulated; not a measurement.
{"formula": "RbCuICl6", "space_group": "C2", "property": "effective masses", "method": {"name": "r²SCAN+rVV10 without spin–orbit coupling or phonons, as the bare bands' conductivity masses, averaged over each edge's carriers at 300 K", "program": "The DFT code and BoltzTraP2 26.3.1"}, "notes": ["A carrier's mass is the harmonic mean over directions.", "The distance to the next band is the least at one k-point, among the states within 0.1 eV of the edge.", "The masses are averaged over magnetic domains.", "The moments are held in their order, which a real crystal may have lost at 300 K. Another order, even of nearly the same energy, can halve or double a heavy mass.", "Values are capped at 50 mₑ. A heavier mass is only rough, and the interpolation's noise can make it far too light.", "The remaining notes are on the crystal's structure and ground state.", "Without a U, the gap in r²SCAN+rVV10 of a compound with moments on an open d shell can be several times too narrow.", "r²SCAN+rVV10 can choose the wrong magnetic order, or give one to a crystal that really has none."], "caution": "Some of these results are doubtful; see the notes after them.", "values": {"electron_mass_mₑ": 17, "electron_masses_by_direction_mₑ": {"along b": 12, "at 19° from the normal to the bc plane": 12, "at 19° from c": "over 50"}, "electron_density_of_states_mass_mₑ": 9.8, "effective_density_of_conduction_states_at_300_K_per_cm3": 7.7e+20, "distance_to_the_next_conduction_band_of_its_spin_eV": 0.78, "hole_mass_mₑ": 15, "hole_masses_by_direction_mₑ": {"at 19° from c": "over 50", "across that direction": 11}, "hole_density_of_states_mass_mₑ": 11, "effective_density_of_valence_states_at_300_K_per_cm3": 9.1e+20, "distance_to_the_next_valence_band_of_its_spin_eV": 0.27}, "structure": {"cell": {"a": 10.702, "b": 10.909, "c": 4.839, "beta": 104.35}, "sites": [["Rb", "2a", 0, 0, 0], ["Cu", "2b", 0, 0.7261, 0.5], ["I", "2b", 0, 0.3881, 0.5], ["Cl", "4c", 0.1307, 0.5772, 0.7695], ["Cl", "4c", 0.1391, 0.2367, 0.7902], ["Cl", "4c", 0.1552, 0.8647, 0.5919]], "relaxed_in": "r²SCAN+rVV10", "starting_structure": "a calculated one from the Alexandria database"}, "ground_state": {"method": "r²SCAN+rVV10", "program": "dft", "energy_above_hull_meV_per_atom": 91, "magnetic_order": "antiferromagnetic", "kind_of_order_is_decided_in_this_method": false}, "notes_on_the_results": {"notes": ["Electrons: 12.1 mₑ along b, 12.3 at 19° from the normal to the bc plane and 67 at 19° from c, with a harmonic mean of 16.8. Their density-of-states mass, with all bands and valleys, is 9.78 mₑ. At the edge's own wavevector, the next band of its spin lies 0.91 eV higher. Among the states within 0.1 eV of the edge, that vertical distance falls to about 0.78 eV.", "Holes: 56 mₑ at 19° from c and 11.3 across that direction, with a harmonic mean of 15.4. Their density-of-states mass, with all bands and valleys, is 10.9 mₑ. At the edge's own wavevector, the next band of its spin lies 0.32 eV lower. Among the states within 0.1 eV of the edge, that vertical distance falls to about 0.27 eV.", "The gap of these bands, 1.21 eV, is well under HSE06's, 2.75, but HSE06 can overstate the gaps of such compounds, so either may be the nearer.", "The magnetic cell is twice as large as the crystal's primitive cell. That folds the bands, so the next band can be the same one, brought from another wavevector.", "The remaining notes are on the crystal's structure and ground state.", "The crystal's strongest bonds, judged by their lengths, formed layers before its relaxation, and now form a three-dimensional network.", "The magnetic order is undecided, since the lowest states are too close to rank with confidence.", "The gap depends on the order: in r²SCAN+rVV10 and on the same k-points, another state, with a net moment of 1.0 μB per formula unit, has a gap that is 0.10 eV narrower."], "on_the_method": {"known_error": "We have no test on magnets or on bands as narrow as its electrons' and holes', whose masses depend strongly on the functional, and whose real carriers often hop as small polarons."}}, "run_times": {"this_property": ["r²SCAN+rVV10 single point with band energies, 5 runs (18 atoms, 80 k-points, spin-polarised): from 49 s (bands at 1 k-point) to 5.9 min (bands at 320 k-points) on 16 vCPUs (Intel Xeon), summing to 16 min.", "BoltzTraP2, band interpolation and Boltzmann transport (18 atoms, 10 bands, 230 irreducible k-points): 4 s on 4 vCPUs (Intel Xeon).", "Together these used 4.4 vCPU-hours."]}}